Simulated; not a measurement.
{"formula": "Cs4HfS4", "space_group": "I-42m", "property": "refractive index and optical absorption", "method": {"name": "r²SCAN+rVV10 by independent particles, moved to HSE06's gap, without excitons, local fields, phonons or spin–orbit coupling", "program": "dft", "known_error": "In our tests on 54 crystals with direct gaps over 1.2 eV, it missed the refractive index measured below the gap by 3% on average, while Abbe numbers were about a quarter too high, and absorption near the edge was often only half the measured."}, "notes": ["Coordinates of k are in the reciprocal axes of the conventional cell.", "The remaining notes are on the crystal's structure and ground state.", "The gap in r²SCAN+rVV10 is typically 20 to 30% too narrow, by our tests."], "structure": {"cell": {"a": 7.013, "c": 13.825}, "sites": [["Cs", "8i", 0.1923, 0.1923, 0.3545], ["Hf", "2a", 0, 0, 0], ["S", "8i", 0.1953, 0.1953, 0.1014]], "relaxed_in": "r²SCAN+rVV10", "starting_structure": "a calculated one from the Alexandria database"}, "values": {"refractive_index_at_long_wavelengths": 1.91, "electronic_permittivity": 3.66, "refractive_index_at_589_nm": 1.98, "refractive_index_at_589_nm_by_polarisation": {"across c": 1.97, "along c": 1.98}, "birefringence_at_long_wavelengths": 0.01, "birefringence_at_589_nm": 0.01, "abbe_number": 19, "onset_of_direct_absorption_at_1_per_μm_eV": 4.07, "onset_above_band_gap_eV": 0.03, "onset_of_direct_absorption_at_10_per_μm_eV": 4.53, "direct_absorption_at_589_nm_per_μm": 0, "efficiency_of_an_ideal_solar_cell_0.5_μm_thick_by_direct_absorption_percent": 0.0}, "ground_state": {"method": "r²SCAN+rVV10", "program": "dft", "energy_above_hull_meV_per_atom": 48, "magnetic_order": "none"}, "notes_on_the_results": {"notes": ["Every transition is moved up by 0.69 eV, which makes the least direct gap 4.04 eV, as in HSE06. That is also its band gap.", "The transition across r²SCAN+rVV10's least direct gap, at the zone-boundary point k = (0, 0, 1), is allowed: its Kane energy 2|p|²/m is 1.21 eV, as a mean over polarisations (1.8 across c and 0.00 along c). That is summed over the 2 transitions within about 0.03 eV of the lowest.", "Some polarisation reaches 1 per μm at 4.06 eV, and at 4.43 eV all of them do, a spread of 0.37 eV. By axis, it is first reached at 4.06 eV across c and 4.43 eV along c.", "Up to 11 eV, the mean ε₂, smoothed by 0.1 eV, has peaks of 5.4 at 5.3 eV, 5.5 at 7.4 eV and 3.0 at 8.6 eV.", "The onsets share the error of HSE06's gap. In our tests on crystals other than halides to which it gave 4 to 6 eV, HSE06 missed 14 measured band gaps by 0.4 eV on average, nearly always too narrow, and 28 edges of absorption by as much, either way.", "The remaining notes are on the crystal's structure and ground state.", "The crystal lies 48 meV per atom above another structure of this formula, one built by analogy with a form of Cs₄HfO₄, in space group P2_1/c."]}, "run_times": {"this_property": ["HSE06 single point with band energies (9 atoms, 16 k-points, bands at 2 k-points): 16 s on 16 vCPUs (AMD EPYC).", "r²SCAN+rVV10 single point with independent-particle optics (9 atoms, 75 k-points, 106 bands, k·p interpolation between the k-points): 33 s on 4 vCPUs (Intel Xeon).", "r²SCAN+rVV10 single point with independent-particle optics (9 atoms, 75 k-points, 1 k-point for the optics, 28 empty bands): 43 s on 4 vCPUs (AMD EPYC).", "Together these used 9.3 vCPU-minutes."]}}